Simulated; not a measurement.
{"formula": "Zn2Ge2As3P", "space_group": "C2", "property": "quasiparticle band gap", "method": {"name": "G₀W₀ from r²SCAN, without phonons or spin–orbit coupling, but for the values that name the coupling", "program": "dft", "known_error": "In our tests on 44 semiconductors without heavy atoms, none an oxide, G₀W₀ from r²SCAN missed the measured band gap by 0.15 eV on average, and was more often too wide."}, "notes": ["For the gap with spin–orbit coupling, each band edge is moved as the coupling moves it in r²SCAN.", "The DFT code gives the quasiparticle levels, and our own scripts extrapolate them in plane waves and k-points and interpolate them onto a denser mesh of k-points."], "values": {"band_gap_eV": 1.37, "gap_type": "direct", "valence_top_at": "Γ", "conduction_bottom_at": "Γ", "least_direct_gap_eV": 1.37, "numerical_error_eV": 0.06, "quasiparticle_weight_at_valence_top": 0.77, "quasiparticle_weight_at_conduction_bottom": 0.78, "gap_between_the_same_states_in_r²SCAN_eV": 0.91, "gap_between_the_same_states_with_bare_exchange_eV": 6.2, "band_gap_with_spin_orbit_eV": 1.31, "least_direct_gap_with_spin_orbit_eV": 1.31}, "structure": {"cell": {"a": 12.393, "b": 5.625, "c": 5.605, "beta": 116.63}, "sites": [["Zn", "4c", 0.1208, 0, 0.8612], ["Ge", "4c", 0.1236, 0.4862, 0.3786], ["As", "2a", 0, 0.7392, 0], ["As", "4c", 0.2499, 0.2404, 0.2488], ["P", "2b", 0, 0.2484, 0.5]], "relaxed_in": "r²SCAN", "starting_structure": "a calculated one from the Open Quantum Materials Database"}, "ground_state": {"method": "r²SCAN", "program": "dft", "energy_above_hull_meV_per_atom": 3, "band_gap_eV": 0.91, "magnetic_order": "none"}, "notes_on_the_results": {"notes": ["On 72 k-points, with the screening and the empty bands cut off at 100 eV, G₀W₀'s gap is an unconverged 1.47 eV. Extrapolating the mesh, from 32 and 72 points, changes that by +0.04 eV. Extrapolating the basis, by runs with harder PAW files and cutoffs of up to 260 eV on a coarser mesh, and by a remainder that is fitted to higher cutoffs in small cells, changes it by −0.15 eV. The numerical error is about ±0.06 eV, mostly from the basis."]}, "run_times": {"this_property": ["G₀W₀@r²SCAN quasiparticle energies with their ground state, 4 runs (8 atoms): from 7 s (4 k-points, 448 bands, 100 eV screening cutoff) to 48 s (32 k-points, 448 bands, 100 eV screening cutoff) on 4 vCPUs (AMD EPYC), summing to 92 s.", "G₀W₀@r²SCAN quasiparticle energies with their ground state, 2 runs (8 atoms): 33 s (72 k-points, 448 bands, 100 eV screening cutoff) and 34 s (4 k-points, 1,722 bands, 260 eV screening cutoff) on 16 vCPUs (AMD EPYC).", "r²SCAN single point with band energies (8 atoms, 128 k-points, bands at 29 k-points): 24 s on 4 vCPUs (Intel Xeon Platinum 8488C).", "r²SCAN+SOC single point with band energies (8 atoms, 96 k-points, with a search for the band edges over many further k-points): 34 s on 16 vCPUs (AMD EPYC).", "Together these used 35 vCPU-minutes."]}}